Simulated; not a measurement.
{"formula": "TlCdClF2", "space_group": "P4mm", "property": "band gap under pressure", "method": {"name": "r²SCAN+rVV10, from cells of slightly less and more volume with the shape and atoms relaxed, at 0 K", "program": "dft", "known_error": "In our tests of r²SCAN on nine mostly stiff crystals without moments, the gap's dE/d ln V was on average 1.0 eV from the measured one and its dE/dP 7 meV per GPa, though a soft crystal's error per GPa can be many times that."}, "notes": ["The slopes leave out spin–orbit coupling, which can change them.", "The remaining notes are on the crystal's structure and ground state.", "Without spin–orbit coupling, the gap in r²SCAN+rVV10 of a halide of Tl or Pb is typically about 10% too narrow."], "caution": "The crystal's structure or ground state is in some doubt; see the notes after the results.", "structure": {"cell": {"a": 4.414, "c": 5.308}, "sites": [["Tl", "1a", 0, 0, 0], ["Cd", "1b", 0.5, 0.5, 0.3839], ["Cl", "1b", 0.5, 0.5, 0.8614], ["F", "2c", 0.5, 0, 0.3306]], "relaxed_in": "r²SCAN+rVV10", "starting_structure": "a calculated one, made by putting other elements into a structure from the Materials Project or the Crystallography Open Database and relaxing it with the learned potential PET-OMat"}, "values": {"gap_slope_with_pressure_meV_per_GPa": 67.9, "gap_slope_with_log_volume_eV": -3.22, "least_direct_gap_slope_with_log_volume_eV": -1.47, "hydrostatic_bulk_modulus_GPa": 47.4}, "ground_state": {"method": "r²SCAN+rVV10", "program": "dft", "energy_above_hull_meV_per_atom": 62, "band_gap_eV": 2.96, "band_gap_with_spin_orbit_eV": 2.94, "magnetic_order": "none"}, "notes_on_the_results": {"notes": ["With 2% less and more volume (steps of 0.02 in ln V), and the shape and atoms relaxed, the pressure changes by +1.00 and −0.89 GPa, which is a bulk modulus of 47.4 GPa. Each 1% of volume changes a by 0.20% and c by 0.59%.", "The r²SCAN+rVV10 gap changes by +68 meV when squeezed and by −61 meV when stretched, so dE/d ln V is −3.22 eV and dE/dP is 67.9 meV per GPa.", "The least direct gap changes by +27 meV when squeezed and by −32 meV when stretched, so its dE/d ln V is −1.47 eV and its dE/dP is 30.9 meV per GPa.", "The remaining notes are on the crystal's structure and ground state.", "The crystal's relaxation began in space group Cm with 5 atoms in the primitive cell, and ended within 0.03 Å of the higher symmetry of space group P4mm.", "The crystal's strongest bonds, judged by their lengths, formed layers before its relaxation, and now form a three-dimensional network."]}, "run_times": {"this_property": ["r²SCAN+rVV10 relaxation in a fixed cell, 9 runs (5 atoms, 360 k-points): from 4 s (1 step) to 9 s (4 steps) on 16 vCPUs (AMD EPYC), summing to 58 s.", "r²SCAN+rVV10 single point with band energies, 3 runs (5 atoms, 96 k-points, bands at 76 k-points): 5 to 6 s each on 4 vCPUs (AMD EPYC), summing to 17 s.", "Together these used 17 vCPU-minutes."]}}